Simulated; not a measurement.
{"formula": "La2ZnO4", "space_group": "C2/m", "property": "elastic stiffness", "method": {"name": "r²SCAN, from the stresses under small strains with the atoms relaxed, at 0 K", "program": "dft", "known_error": "In our tests of r²SCAN on semiconductors and insulators without moments, the bulk modulus was typically 6% from the measured one (167 crystals), and the shear modulus 4%, mostly too high (57)."}, "notes": ["The remaining notes are on the crystal's structure and ground state.", "The gap in r²SCAN is typically 20 to 30% too narrow, by our tests."], "caution": "Some of these results are doubtful; see the notes after them.", "structure": {"cell": {"a": 13.957, "b": 3.816, "c": 10.078, "beta": 118.47}, "sites": [["La", "4i", 0.1161, 0, 0.4512], ["La", "4i", 0.3482, 0, 0.1868], ["Zn", "4i", 0.341, 0, 0.7846], ["O", "4i", 0.0756, 0, 0.6561], ["O", "4i", 0.2588, 0, 0.3637], ["O", "4i", 0.2907, 0, 0.9221], ["O", "4i", 0.4447, 0, 0.7211]], "relaxed_in": "r²SCAN", "starting_structure": "a guess, made by putting other elements into another crystal's structure, and relaxing or resizing it with learned potentials"}, "values": {"bulk_modulus_GPa": null, "shear_modulus_GPa": null, "young_modulus_GPa": null, "poisson_ratio": null, "elastically_stable": null, "elastic_constants_GPa": null, "density_g_per_cm3": 5.73}, "ground_state": {"method": "r²SCAN", "program": "dft", "energy_above_hull_meV_per_atom": 47, "magnetic_order": "none"}, "notes_on_the_results": {"notes": ["A strain of about 1% moves atoms by up to 0.27 Å, too far for the stresses to be taken as linear in it, so there are no reliable elastic constants. The crystal is very soft along that motion, or unstable. Atoms of the site Zn move furthest, one of them roughly along b, under the strain ε₅ = +1.5%, ε₆ = −1.5% (x along a and y in the plane of a and b).", "A linear fit to the stresses all the same gives, in GPa, C₁₁ = 193, C₁₂ = 84.7, C₁₃ = 88.2, C₂₂ = 136, C₂₃ = 74.2, C₃₃ = 189, C₄₄ = −1.3, C₅₅ = 44.9, C₆₆ = 16.3, C₁₅ = −26.9, C₂₅ = −12.8, C₃₅ = −13.7, C₄₆ = −44.5 (atoms relaxed under strains of about 1%, x along a and y in the plane of a and b). By those the crystal would be mechanically unstable. These numbers may be far off, and don't count as results.", "The remaining notes are on the crystal's structure and ground state.", "Another structure of this formula, one from the Materials Project in space group Pnma, lies 10 meV per atom below the crystal."]}, "run_times": {"this_property": ["r²SCAN relaxation in a fixed cell for the elastic constants, 8 runs (14 atoms, 108 k-points): from 15 s (6 steps) to 32 s (7 steps) on 16 vCPUs (AMD EPYC), summing to 3.2 min."]}}